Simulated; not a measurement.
{"formula": "Co2B", "space_group": "I4/mcm", "property": "dilute substitutional solute", "of": {"solute": "Ti", "on_the_site_of": "Co"}, "method": {"name": "r²SCAN supercell, relaxed in a fixed cell and corrected for its strain", "program": "dft", "known_error": "In pure non-magnetic metals, plain r²SCAN missed 22 measured heats of solution by 0.13 eV on average and up to 0.5, 32 changes of volume by 0.6 Å³ and up to 3.8, with transition metals' the worst, and 18 bindings with a vacancy by 0.07 eV and up to 0.2, and all three heats at saturation were 0.3 to 0.7 eV too high; no compound was checked; no magnet was checked in this functional."}, "notes": ["One atom of Ti took the place of one of Co in a ferromagnetic supercell of 96 atoms that repeats every 9.8 Å, and the atoms were relaxed in the fixed cell.", "No site between the atoms was calculated. Each relaxation kept its starting symmetry, so a lower form with less would have been missed. Zero-point motion and the entropy of vibrations are left out.", "The remaining notes are on the crystal's structure and ground state.", "r²SCAN puts the magnetic metals Cr, Fe and Co too low in energy beside many of their compounds, so one that has been made can seem unstable, most of all where that element is among its competing phases.", "r²SCAN can give a metal moments that are too large, or that the real one lacks, and can choose the wrong order."], "structure": {"cell": {"a": 4.92, "c": 4.26}, "sites": [["Co", "8h", 0.1689, 0.6689, 0], ["B", "4a", 0, 0, 0.25]], "relaxed_in": "r²SCAN", "starting_structure": "a measured one from the Crystallography Open Database"}, "values": {"replaces": "Co", "heat_of_solution_from_its_element_eV": -0.71, "chemical_potential_of_the_replaced_atom_for_that_heat_from_its_element_eV": 0.0, "heat_of_solution_at_saturation_eV": 1.49, "change_of_volume_Å3_per_solute_atom": 4.5, "solute_moment_μB": -0.2}, "ground_state": {"method": "r²SCAN", "program": "dft", "energy_above_hull_meV_per_atom": 9, "magnetic_order": "ferromagnetic"}, "notes_on_the_results": {"notes": ["Its heat of solution on Co is −0.71 eV, counted from ω-Ti (space group P6/mmm, lower in r²SCAN than its usual form), so dissolving it gives off heat. That is for the growth of the host that favours the solute most, with a chemical potential, counted from the element at 0 K, of 0.00 eV for Co, in equilibrium with solid CoB from the Materials Project. At saturation the heat on Co is 1.49 eV, with chemical potentials, counted from the elements at 0 K, of −2.20 eV for Ti and 0.00 eV for Co, in equilibrium with elemental Co and solid TiB₂ from the Materials Project. The higher that is, the less dissolves there. The other elements' sites weren't calculated, and may be cheaper.", "Relaxing moves the nearest atoms: 4 B by 0.15 Å outwards on average; 3 Co by 0.02 Å outwards on average. By the cell's stress and the host's bulk modulus, each atom of Ti would swell the crystal by 4.5 Å³, or 52% of a mean atom's volume. For the fixed cell's strain, 0.01 eV has been taken off its energy there. The Ti has a moment of 0.17 μB, against the host's. It changes the crystal's net moment by −3.77 μB."]}, "run_times": {"this_property": ["Choice of a supercell: 2 s on 16 vCPUs (Intel Xeon).", "r²SCAN single point, 5 runs (spin-polarised): from 36 s (6 atoms, 3,200 k-points) to 99 s (96 atoms, 16 k-points) on 16 vCPUs, summing to 5.3 min.", "r²SCAN single point (96 atoms, 200 k-points, spin-polarised): 8.0 min on 32 vCPUs (AMD EPYC).", "r²SCAN relaxation in a fixed cell, 2 runs (96 atoms, 16 k-points, spin-polarised): 2.5 min (4 steps) and 3.2 min (6 steps) on 16 vCPUs (AMD EPYC).", "Together these used 7.2 vCPU-hours.", "Its runs, timed or not, include those on the perfect crystal, but not any shared ones behind its elements' energies and its competing phases."]}}